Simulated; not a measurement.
{"formula": "Mg6Pd2Bi", "space_group": "Immm", "property": "orbital make-up of the electronic states", "method": {"name": "r²SCAN, with Löwdin's projections of the states", "program": "our DFT code", "known_error": "In our tests on 61 crystals, our DFT code and VASP agreed within 0.05 eV on a centre and 1 point on a share nine times in ten, but another choice of orbitals often changes a share by 10 to 60% of itself, and typically moves a centre by 0.1 eV, or by 0.3 for an early metal's d and 0.7 for a metal's p."}, "notes": ["Our DFT code projects the states on free atoms' orbitals, made orthogonal by Löwdin's method, and our own script averages over energy, so counts and shares are approximate.", "A shell's centre is the mean energy of the middle 80% of its filled states, over all its element's atoms, and its marks are the means around their 10% and 90% points. Its count includes its share of the bonds, so a formally empty shell has one too.", "Energies are from the Fermi level, and states are counted down to −12 eV, or −17 for Bi 6s and Bi 6p. A shell may have gaps between its marks, so its centre is a mean and needn't be a level. Weight in a distant band can pull a mark far out, and the centre too.", "Densities of states are of both spins, and are converged to about 5%, except beside narrow peaks and in dips. Those at the Fermi level are averaged over about 0.1 eV, so beside a steep edge they take in its tail.", "These states are calculated without spin–orbit coupling, which would split Bi 6p."], "caution": "Some of these results are doubtful; see the notes after them.", "structure": {"cell": {"a": 8.879, "b": 8.898, "c": 9.694}, "sites": [["Mg", "8l", 0, 0.1926, 0.1611], ["Mg", "8m", 0.2768, 0, 0.2491], ["Mg", "8n", 0.3196, 0.2926, 0], ["Pd", "4e", 0.1648, 0, 0], ["Pd", "4i", 0, 0, 0.3614], ["Bi", "2b", 0, 0.5, 0.5], ["Bi", "2d", 0.5, 0, 0.5]], "relaxed_in": "r²SCAN", "starting_structure": "a calculated one from the Alexandria database"}, "values": {"filled_shells": {"Pd 4d": {"electrons_per_atom": 9.7, "centre_eV": -3.4, "lower_mark_eV": -4.3, "upper_mark_eV": -2.3}, "Bi 6s": {"electrons_per_atom": 1.9, "centre_eV": -11.53, "lower_mark_eV": -11.9, "upper_mark_eV": -6.6}, "Bi 6p": {"electrons_per_atom": 4.6, "centre_eV": -3.29, "lower_mark_eV": -5.3, "upper_mark_eV": -1.0}}, "states_at_the_fermi_level_per_eV_per_atom": 0.36, "mean_states_per_eV_per_atom_in_ranges_from_the_fermi_level": {"−1.5 to 0 eV": 0.37, "−0.3 to 0 eV": 0.34, "0 to 0.3 eV": 0.34, "0 to 1.5 eV": 0.35}, "shares_at_the_fermi_level_percent": {"Bi 6p": 10, "Pd 4d": 7, "Bi 6s": 1, "the rest": 82}, "states_at_the_fermi_level_per_eV_per_atom_of_its_element": {"Pd 4d": 0.11, "Bi 6s": 0.036, "Bi 6p": 0.34}}, "ground_state": {"method": "r²SCAN", "program": "our DFT code", "energy_above_hull_meV_per_atom": 90, "magnetic_order": "none"}, "notes_on_the_results": {"notes": ["Within 1.5 eV of the Fermi level the density of states, per eV and atom and averaged over about 0.1 eV, is highest (0.42) at −0.40 eV. Within 1.5 eV of the Fermi level it is lowest (0.29) at −0.65 eV.", "The rest of the states lies in shells that aren't named, such as most elements' outer s, or in no orbital, as between the atoms. At the Fermi level it is so large that the named shells are a poor description. Most metals' empty p shells aren't projected on, so their neighbours' counts and shares take in part of that weight."]}, "run_times": {"this_property": ["Our DFT code, r²SCAN single point with density of states (18 atoms, 6×6×6 k-mesh, 11×11×11 k-mesh for the density of states): 2.1 min on 16 vCPUs (Intel Xeon)."]}}